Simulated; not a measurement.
{"formula": "ZrTe6Cl6", "space_group": "Pbcm", "property": "Bader charges", "method": {"name": "r²SCAN+rVV10, with Bader's analysis of the density", "program": "our DFT code", "known_error": "In our tests on over 100 crystals, our DFT code's and VASP's mean charges of an element differed by 0.01 e in the median, and by about 0.3 e at most, in perchlorates, where our DFT code's match a calculation with all the electrons."}, "notes": ["Sites are numbered by element in the order of the structure's list, and are given only where an element's atoms differ by 0.05 e or more.", "A Bader charge is not an oxidation state: in a salt it's usually smaller, and in an alloy it also counts how the atoms share the space.", "Our own script averages the atoms' charges, and gives any maximum of the density on a bond between two like atoms of a non-metal or metalloid to those atoms.", "The values leave out spin–orbit coupling.", "The remaining notes are on the crystal's structure and ground state.", "The gap in r²SCAN+rVV10 is typically 20 to 30% too narrow, by our tests."], "structure": {"cell": {"a": 10.952, "b": 10.947, "c": 13.171}, "sites": [["Zr", "4d", 0.2372, 0.2017, 0.25], ["Te", "4c", 0.5167, 0.25, 0], ["Te", "4d", 0.2296, 0.7636, 0.25], ["Te", "8e", 0.1138, 0.6297, 0.5251], ["Te", "8e", 0.3203, 0.5988, 0.1011], ["Cl", "4d", 0.0668, 0.0566, 0.25], ["Cl", "4d", 0.4135, 0.3379, 0.25], ["Cl", "8e", 0.1428, 0.1695, 0.6173], ["Cl", "8e", 0.3426, 0.0739, 0.1187]], "relaxed_in": "r²SCAN+rVV10", "starting_structure": "a measured one from the Crystallography Open Database"}, "values": {"mean_charges_e": {"Zr": 2.44, "Te": 0.26, "Cl": -0.67}, "charges_of_unlike_sites_e": {"Te1": 0.29, "Te2": 0.19, "Te3": 0.27, "Te4": 0.27}, "mean_basin_volumes_Å3": {"Zr": 11.7, "Te": 33.5, "Cl": 30.3}}, "ground_state": {"method": "r²SCAN+rVV10", "program": "our DFT code", "energy_above_hull_meV_per_atom": 0, "magnetic_order": "none"}, "run_times": {"this_property": ["Our DFT code, r²SCAN+rVV10 single point with Bader charges (52 atoms, 36 k-points): 2.4 min on 16 vCPUs (Intel Xeon)."]}}